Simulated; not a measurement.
{"formula": "Ca3GeSi2O9", "space_group": "P-1", "property": "refractive index and optical absorption", "method": {"name": "r²SCAN by independent particles, moved to HSE06's gap, without excitons, local fields, phonons or spin–orbit coupling", "program": "dft", "known_error": "In our tests on 54 crystals with direct gaps over 1.2 eV, it missed the refractive index measured below the gap by 3% on average, while Abbe numbers were about a quarter too high, and absorption near the edge was often only half the measured."}, "notes": ["The onsets share the error of HSE06's gap. In our tests on 19 crystals other than halides to which it gave over 6 eV, HSE06 missed the measured gap, mostly an edge of absorption, by 0.65 eV on average, and was usually too narrow.", "The remaining notes are on the crystal's structure and ground state.", "The gap in r²SCAN is typically 20 to 30% too narrow, by our tests."], "values": {"refractive_index_at_long_wavelengths": 1.64, "electronic_permittivity": 2.7, "refractive_index_at_589_nm": 1.66, "refractive_index_at_589_nm_by_polarisation": {"at 26° from b": 1.65, "at 36° from a": 1.65, "at 32° from c": 1.67}, "birefringence_at_long_wavelengths": 0.02, "birefringence_at_589_nm": 0.021, "abbe_number": 62, "onset_of_direct_absorption_at_1_per_μm_eV": 6.52, "onset_above_band_gap_eV": 0.27, "onset_of_direct_absorption_at_10_per_μm_eV": 7.33, "direct_absorption_at_589_nm_per_μm": 0, "efficiency_of_an_ideal_solar_cell_0.5_μm_thick_by_direct_absorption_percent": 0.0}, "structure": {"cell": {"a": 7.141, "b": 7.398, "c": 7.987, "alpha": 103.35, "beta": 95.09, "gamma": 90.45}, "sites": [["Ca", "2i", 0.0323, 0.2564, 0.0067], ["Ca", "2i", 0.2659, 0.9206, 0.7099], ["Ca", "2i", 0.2668, 0.4319, 0.7074], ["Ge", "2i", 0.2279, 0.109, 0.3183], ["Si", "2i", 0.2265, 0.5522, 0.3191], ["Si", "2i", 0.4436, 0.7722, 0.1017], ["O", "2i", 0.0228, 0.0333, 0.1874], ["O", "2i", 0.0334, 0.5671, 0.2013], ["O", "2i", 0.238, 0.1259, 0.5347], ["O", "2i", 0.2305, 0.6358, 0.5229], ["O", "2i", 0.2738, 0.3306, 0.2801], ["O", "2i", 0.2989, 0.7237, 0.9304], ["O", "2i", 0.3323, 0.2362, 0.9064], ["O", "2i", 0.4024, 0.6383, 0.2368], ["O", "2i", 0.4158, 0.9874, 0.2156]], "relaxed_in": "r²SCAN", "starting_structure": "a calculated one from the Materials Project"}, "ground_state": {"method": "r²SCAN", "program": "dft", "energy_above_hull_meV_per_atom": 10, "magnetic_order": "none"}, "notes_on_the_results": {"notes": ["Every transition is moved up by 1.13 eV, which makes the least direct gap 6.41 eV, as in HSE06. The band gap in HSE06 is 6.26 eV, and without phonons nothing is absorbed between the two.", "The transition across r²SCAN's least direct gap, at Γ, is weak: its Kane energy 2|p|²/m is 0.96 eV, as a mean over polarisations. That is summed over the 3 transitions within about 0.03 eV of the lowest. The first transition at that point whose mean Kane energy is 1 eV or more lies 0.34 eV higher.", "Some polarisation reaches 1 per μm at 6.45 eV, and at 6.74 eV all of them do, a spread of 0.29 eV. The first polarisation lies at 32° from c and the last at 35° from b, 74° apart.", "Up to 13 eV, the mean ε₂, smoothed, has peaks of 2.9 at 9.8 eV and 3.4 at 11.5 eV."]}, "run_times": {"this_property": ["HSE06 single point with band energies (30 atoms, 18 k-points, bands at 6 k-points): 39 s on 16 vCPUs (Intel Xeon 6975P-C).", "r²SCAN single point with independent-particle optics, 2 runs (30 atoms, 48 k-points): 22 s (1 k-point for the optics, 86 empty bands) and 7.2 min (119 empty bands) on 16 vCPUs (AMD EPYC).", "Together these used 2.2 vCPU-hours."]}}